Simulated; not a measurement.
{"reaction": "Al(OEt)3 → Al(OH)(OEt)2 + C2H4", "what": "Loss of an alkene from OEt in triethoxoaluminium, in the gas", "ligands": {"OEt": "ethoxo", "OH": "hydroxo"}, "about": "Each species is calculated as one uncharged molecule in vacuum, in its lowest form found, whatever its form in a real solid, liquid or vapour. Molecules are chosen to fill series, and some have never been made.", "series": ["Loss of an alkene from OEt in M(OEt)3, in the gas", "Loss of an alkene from X in AlX3, in the gas", "Loss of an alkene from OEt in Al(OEt)Z2, in the gas"], "method": {"program": "The DFT code, in Gaussian basis sets, with all electrons and scalar relativity (X2C).", "structures": "Shapes, conformers and spins were searched with the learned potential OrbMol-v2. The lowest few of each spin were then relaxed in PBE0-D3(BJ), which also gave the harmonic vibrations. That used x2c-TZVPPall on C and H, and the energies' basis on other atoms.", "energies": "Single points on those structures, each with a search for lower electronic states, in x2c-TZVPPall (quadruple zeta from K on) with added diffuse functions, and with no counterpoise correction. Open shells are unrestricted, and so is a singlet where that lowers it. Each species has the spin that is lowest in ωB97M-V, which is the main method. ωB97M(2) is a double hybrid.", "CCSD(T)": "On restricted Hartree–Fock orbitals, in x2c-TZVPPall, plus MP2's change on going to x2c-QZVPPall with added diffuse functions. Hf to Hg instead have cc-pwCVTZ-PP and cc-pwCVQZ-PP, with core potentials. The valence is correlated, with any shells just under it, and the rest is frozen. It isn't extrapolated to a complete basis.", "thermal_terms": "An ideal gas at 1 bar, of rigid rotors with PBE0-D3(BJ)'s unscaled harmonic vibrations. The entropy of modes under about 100 cm⁻¹ is damped by Grimme's formula. Only one conformer counts, so entropies and free energies of floppy molecules are rough. All the methods share these terms, and the spin–orbit shift.", "charges_and_bond_orders": "Intrinsic charges and spin populations come from the DFT code's own form of intrinsic atomic orbitals, and bond orders are Wiberg–Mayer indices in similar orbitals.", "spin_orbit_coupling": "Only degenerate radicals' first-order lowering is counted, from their PBE0 orbitals, or for a free atom from the DFT code's built-in PBE atom."}, "check_against_measurements": "This kind of step is unchecked, as the check had no such case. On 16 measured enthalpies of reductive elimination (of H2, CH4, SiH4 or a halogen, mostly from groups 13 and 14), ωB97M-V is off by a mean of 11 kJ/mol (3.7%), and passes the marks that were set beforehand.", "check_of_the_search": "Of 139 random reactions that were searched again, with 2.5 times the effort and other random starts, 0 of 263 species and 2 of 32 saddles came out over 4 kJ/mol lower. The largest fall in a barrier was 41 kJ/mol (13%). The reaction enthalpies moved by a mean of 0.1 kJ/mol (0.04%). That leaves out 1 whose repeat hadn't ended.", "products_less_reactants": {"enthalpy_at_298_K_kJ_per_mol": {"ωB97M-V": 51.2, "PBE0-D3(BJ)": 64.0, "r²SCAN-D4": 57.3, "ωB97M(2)": 51.5, "CCSD(T)": 45.1}, "agreement": "The 5 values agree on its sign. They span 19 kJ/mol, or 37% of ωB97M-V's.", "its_parts_kJ_per_mol": {"ωB97M-V electronic energy": 63.6, "spin–orbit shift": 0.0, "PBE0-D3(BJ) zero-point energy": -15.2, "heating to 298 K": 2.8}, "PBE0-D3(BJ)_entropy_at_298_K_J_per_mol_K": 167, "ωB97M-V_Gibbs_energy_at_1_bar_kJ_per_mol": {"298 K": 1, "500 K": -35, "700 K": -72}, "D3(BJ)_dispersion's_part_of_PBE0's_value_kJ_per_mol": 8.4}, "barrier": {"path": "One step, in the reactant's spin, in which a hydrogen moves from the alkyl group's second carbon to the ligand's donor atom, whose bond to that group breaks. No other mechanism was searched, and one may be faster.", "search": "It's the lowest found in 48 tries with the learned potential OrbMol-v2, refined in PBE0-D3(BJ). It was followed downhill to both sides in PBE0-D3(BJ) too.", "check_against_measurements": "This kind of step is unchecked, as the check had no such case. A check on 9 measured activation energies (of β-hydride elimination from alkyls of B, Al and Ga, and of the decay of SiH4, Si2H6 and GeH4) missed its marks, as only 5 gave a saddle in PBE0. With ωB97M-V added for such saddles, 9 of the same cases give one, and ωB97M-V is off by a mean of 10 kJ/mol (6.3%), and most on Si2H6, whose saddle lies under its products. Its changes between like molecules are 83% off, and too few are clear for a verdict.", "from_the_separate_reactants_to_the_saddle_without_tunnelling": {"enthalpy_at_298_K_kJ_per_mol": {"ωB97M-V": 265.1, "PBE0-D3(BJ)": 262.0, "r²SCAN-D4": 247.6, "ωB97M(2)": 265.8, "CCSD(T)": 268.5}, "agreement": "The 5 values agree on its sign. They span 21 kJ/mol, or 8% of ωB97M-V's.", "its_parts_kJ_per_mol": {"ωB97M-V electronic energy": 286.8, "spin–orbit shift": 0.0, "PBE0-D3(BJ) zero-point energy": -22.2, "heating to 298 K": 0.5}, "PBE0-D3(BJ)_entropy_at_298_K_J_per_mol_K": 15, "ωB97M-V_Gibbs_energy_at_1_bar_kJ_per_mol": {"298 K": 261, "500 K": 258, "700 K": 254}, "D3(BJ)_dispersion's_part_of_PBE0's_value_kJ_per_mol": 1.2}, "saddle_in_PBE0-D3(BJ)": {"imaginary_wavenumber_cm⁻¹": 1944, "breaking": [{"bond": "C–H", "length_Å": 1.401, "order": 0.4}, {"bond": "O–C", "length_Å": 1.874, "order": 0.47}], "forming": [{"bond": "O–H", "length_Å": 1.252, "order": 0.37}], "moving_hydrogen's_intrinsic_charge_e": 0.34, "centre's_intrinsic_charge_e": 1.44, "atoms_Å": "Al 0.000 0.000 0.000; C 3.021 1.636 0.637; C 2.464 1.207 -0.703; O 1.064 1.115 -0.683; H 2.793 0.893 1.406; H 4.107 1.746 0.588; H 2.591 2.592 0.942; H 2.741 1.938 -1.470; H 2.910 0.249 -0.998; C -2.334 1.173 -2.242; C -2.393 1.304 -0.736; O -1.655 0.299 -0.089; H -1.307 1.290 -2.597; H -2.947 1.940 -2.722; H -2.703 0.194 -2.555; H -2.031 2.296 -0.439; H -3.431 1.227 -0.395; C 0.795 -2.533 2.936; C -0.330 -2.496 2.089; O 0.510 -1.399 0.824; H 1.402 -3.430 2.949; H 0.772 -1.952 3.850; H 1.152 -1.729 1.846; H -0.539 -3.312 1.409; H -1.176 -1.857 2.307"}}, "rates": {"method": "Transition-state theory for this one path, with no tunnelling or recrossing. It's capped where the step or its reverse would outrun the collisions of hard spheres 5 Å across. It's the forward rate alone, in the high-pressure limit, so a small molecule at a reactor's pressure can be far slower, and a surface far faster. The rates aren't checked against measurements, and an error of 10 kJ/mol changes one 8-fold at 300 °C. The methods share their entropies, whose error can be tenfold too, and isn't in the spread.", "200 °C": {"log10_of_the_rate_per_s": {"ωB97M-V": -15.5, "PBE0-D3(BJ)": -15.2, "r²SCAN-D4": -13.6, "ωB97M(2)": -15.6, "CCSD(T)": -15.9}, "spread_across_methods_in_powers_of_ten": 2.3, "in_ωB97M-V": {"set_by": "the saddle", "ΔH_kJ_per_mol": 266, "log10_of_the_prefactor_of_exp(−ΔH/RT)_per_s": 13.9}}, "300 °C": {"log10_of_the_rate_per_s": {"ωB97M-V": -10.3, "PBE0-D3(BJ)": -10.0, "r²SCAN-D4": -8.7, "ωB97M(2)": -10.4, "CCSD(T)": -10.6}, "spread_across_methods_in_powers_of_ten": 1.9, "in_ωB97M-V": {"set_by": "the saddle", "ΔH_kJ_per_mol": 267, "log10_of_the_prefactor_of_exp(−ΔH/RT)_per_s": 14.0}}, "400 °C": {"log10_of_the_rate_per_s": {"ωB97M-V": -6.6, "PBE0-D3(BJ)": -6.4, "r²SCAN-D4": -5.3, "ωB97M(2)": -6.7, "CCSD(T)": -6.9}, "spread_across_methods_in_powers_of_ten": 1.6, "in_ωB97M-V": {"set_by": "the saddle", "ΔH_kJ_per_mol": 267, "log10_of_the_prefactor_of_exp(−ΔH/RT)_per_s": 14.1}}}, "species": [{"species": "Al(OEt)3", "name": "triethoxoaluminium", "formula": "C6H15AlO3", "spin": "singlet", "starts_relaxed": {"by the learned potential": 48, "by DFT, until clearly higher": 3}, "in_PBE0-D3(BJ)": {"bonds_to_the_centre": [{"ligand": "OEt", "count": 3, "distances_Å": {"Al–O": 1.681}, "bond_order": 0.79, "relaxed_force_constant_N_per_m": 406, "ligand's_intrinsic_charge_e": -0.49}], "angles_degrees": {"O–Al–O": [120]}, "centre's_charge_e": {"intrinsic": 1.46, "Bader": 2.52}, "dipole_moment_D": 0.33, "highest_filled_level_eV": -7.86, "orbital_gap_eV": 7.45, "zero_point_energy_kJ_per_mol": 557.6, "entropy_at_298_K_J_per_mol_K": 498, "strongest_harmonic_infrared_bands_[cm⁻¹,km/mol]": [[775, 151], [1177, 171], [1206, 842], [3014, 214], [3122, 184]], "atoms_Å": "Al 0.000 0.000 0.000; C 3.051 0.035 -1.474; C 2.392 1.256 -0.869; O 0.999 1.114 -0.765; H 2.645 -0.167 -2.467; H 4.129 0.186 -1.570; H 2.886 -0.842 -0.844; H 2.826 1.460 0.117; H 2.590 2.134 -1.493; C -2.267 0.768 -2.423; C -2.496 0.953 -0.939; O -1.670 0.118 -0.168; H -1.240 1.032 -2.688; H -2.941 1.404 -3.002; H -2.446 -0.270 -2.711; H -2.333 2.003 -0.668; H -3.535 0.716 -0.689; C -0.558 -3.284 0.720; C 0.101 -2.293 1.655; O 0.665 -1.209 0.963; H -0.961 -4.133 1.278; H 0.164 -3.663 -0.006; H -1.382 -2.811 0.181; H -0.630 -1.936 2.390; H 0.904 -2.784 2.214"}}, {"species": "Al(OH)(OEt)2", "name": "diethoxo(hydroxo)aluminium", "formula": "C4H11AlO3", "spin": "singlet", "starts_relaxed": {"by the learned potential": 44, "by DFT, until clearly higher": 3}, "in_PBE0-D3(BJ)": {"bonds_to_the_centre": [{"ligand": "OH", "count": 1, "distances_Å": {"Al–O": 1.691}, "bond_order": 0.8, "relaxed_force_constant_N_per_m": 409, "ligand's_intrinsic_charge_e": -0.5}, {"ligand": "OEt", "count": 2, "distances_Å": {"Al–O": 1.68}, "bond_order": 0.78, "relaxed_force_constant_N_per_m": 407, "ligand's_intrinsic_charge_e": -0.49}], "angles_degrees": {"O–Al–O": [120]}, "centre's_charge_e": {"intrinsic": 1.48, "Bader": 2.52}, "dipole_moment_D": 0.35, "highest_filled_level_eV": -7.9, "orbital_gap_eV": 7.3, "zero_point_energy_kJ_per_mol": 408.2, "entropy_at_298_K_J_per_mol_K": 447, "strongest_harmonic_infrared_bands_[cm⁻¹,km/mol]": [[348, 112], [647, 172], [1208, 588], [3015, 135], [3122, 120]], "atoms_Å": "Al 0.000 0.000 0.000; O -0.357 -0.032 -1.653; H -1.224 0.172 -1.994; C 2.562 -2.067 -0.855; C 2.735 -0.752 -0.127; O 1.559 -0.345 0.523; H 2.255 -2.851 -0.161; H 1.804 -1.976 -1.637; H 3.499 -2.374 -1.325; H 3.519 -0.845 0.632; H 3.064 0.021 -0.832; C -0.954 -0.912 3.136; C -1.225 0.442 2.516; O -1.194 0.400 1.113; H -1.014 -0.857 4.225; H 0.045 -1.263 2.868; H -1.687 -1.644 2.790; H -0.495 1.171 2.889; H -2.215 0.799 2.816"}}, {"species": "C2H4", "name": "ethylene", "formula": "C2H4", "smiles": "C=C", "spin": "singlet"}], "run_times": ["search over shapes, conformers and spins, with the learned potential OrbMol-v2, 3 runs (6 to 25 atoms): 14 to 195 s each on 4 vCPUs (AMD EPYC, Intel Xeon).", "PBE0-D3(BJ) relaxations and vibrations, in the DFT code, 2 runs (19 to 25 atoms): 190 to 287 s each on 8 vCPUs (AMD EPYC).", "single points in four functionals, with PBE0's charges and bond orders, in the DFT code, 3 runs (19 to 25 atoms): 77 to 148 s each on 8 vCPUs (AMD EPYC).", "PBE0-D3(BJ) relaxations and vibrations, in the DFT code (6 atoms): 10 s on 4 vCPUs (AMD EPYC).", "single points in four functionals, with PBE0's charges and bond orders, in the DFT code (6 atoms): 17 s on 4 vCPUs (AMD EPYC).", "CCSD(T) in a triple-zeta basis, and MP2 in a quadruple-zeta one, in the DFT code, 2 runs (25 atoms): 25 s each on one H200.", "CCSD(T) in a triple-zeta basis, and MP2 in a quadruple-zeta one, in the DFT code (19 atoms): 282 s on 16 vCPUs (AMD EPYC).", "CCSD(T) in a triple-zeta basis, and MP2 in a quadruple-zeta one, in the DFT code (6 atoms): 5 s on 4 vCPUs (AMD EPYC).", "search for the saddle point, with the learned potential OrbMol-v2 (25 atoms): 1,014 s on 4 vCPUs (AMD EPYC).", "PBE0-D3(BJ) saddle search and vibrations, in the DFT code (25 atoms): 578 s on 8 vCPUs (AMD EPYC)."]}